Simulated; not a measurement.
{"formula": "C12H15F3N4O2Sn", "space_group": "P-1", "property": "relaxed structure and formation energy", "method": {"name": "r²SCAN+rVV10", "program": "dft", "known_error": "On molecular and organic crystals with hydrogen in our tests, none with a Hubbard U, it put 14 formation energies 0.1 eV per atom below their measured enthalpies, and made volumes 5% too small, on average. Its competing phases and elements may have used any of our builds. Put on one zero, their energies agreed within 0.13 meV per atom in nine of ten, but about one magnetic run in fifty ended in another state."}, "notes": ["The values with spin–orbit coupling rest on a further run, with no atom moved. All the others leave it out.", "The hull is built from a list of measured and predicted phases of these elements, in the same method. Most of those were relaxed by a learned potential and then loosely by DFT, which in a few left the potential's cell as it was.", "The formation energy leaves out zero-point energy, which matters with so much hydrogen.", "The cohesive energy is relative to free atoms, and not to free molecules.", "An organic compound can lie far above the hull and still keep, since its bonds change only over high barriers.", "The groups are judged by their atoms' distances, and leave out bonds to metals.", "A label such as C1 counts that element's sites, in the structure's order.", "Our list of phases has no other structure of this formula, so none was compared.", "In a crystal of molecules, the gap in r²SCAN+rVV10 was typically 35 to 45% narrower than by G₀W₀ in our tests."], "caution": "Some of these results are doubtful; see the notes after them.", "structure": {"cell": {"a": 8.039, "b": 8.331, "c": 11.594, "alpha": 108.24, "beta": 100.47, "gamma": 105.69}, "sites": [["Sn", "2i", 0.1371, 0.0166, 0.2298], ["C", "2i", 0.1331, 0.4026, 0.244], ["C", "2i", 0.204, 0.5197, 0.8588], ["C", "2i", 0.2039, 0.6914, 0.8474], ["C", "2i", 0.2329, 0.738, 0.4961], ["C", "2i", 0.2554, 0.5638, 0.4855], ["C", "2i", 0.2604, 0.344, 0.167], ["C", "2i", 0.2688, 0.9716, 0.8502], ["C", "2i", 0.3069, 0.3281, 0.5181], ["C", "2i", 0.3221, 0.5077, 0.5789], ["C", "2i", 0.3515, 0.2011, 0.5728], ["C", "2i", 0.3449, 0.8479, 0.873], ["C", "2i", 0.3594, 0.1602, 0.8661], ["O", "2i", 0.2549, 0.1792, 0.1404], ["O", "2i", 0.3608, 0.4561, 0.1405], ["N", "2i", 0.0504, 0.7223, 0.8088], ["N", "2i", 0.0886, 0.8932, 0.8108], ["N", "2i", 0.2055, 0.4211, 0.3738], ["N", "2i", 0.2369, 0.2772, 0.3931], ["H", "2i", 0.093, 0.7296, 0.4898], ["H", "2i", 0.1331, 0.5334, 0.2446], ["H", "2i", 0.1261, 0.4026, 0.771], ["H", "2i", 0.1466, 0.4999, 0.9339], ["H", "2i", 0.2304, 0.1205, 0.5867], ["H", "2i", 0.2678, 0.7819, 0.4215], ["H", "2i", 0.2771, 0.1977, 0.801], ["H", "2i", 0.32, 0.8411, 0.5876], ["H", "2i", 0.3425, 0.5227, 0.8826], ["H", "2i", 0.3774, 0.5892, 0.6789], ["H", "2i", 0.3795, 0.2528, 0.9623], ["H", "2i", 0.3989, 0.1092, 0.5088], ["H", "2i", 0.454, 0.2748, 0.6646], ["H", "2i", 0.4866, 0.8687, 0.9021], ["H", "2i", 0.4905, 0.1766, 0.8487], ["F", "2i", 0.0242, 0.9003, 0.3322], ["F", "2i", 0.0388, 0.8036, 0.0741], ["F", "2i", 0.3614, -0.0226, 0.2838]], "relaxed_in": "r²SCAN+rVV10", "before_relaxation": {"source": "a measured one from the Crystallography Open Database", "space_group": "P-1", "cell": {"a": 8.108, "b": 8.483, "c": 11.983, "alpha": 110.06, "beta": 98.63, "gamma": 106.31}, "sites": [["Sn", "2i", 0.1342, 0.0371, 0.2313], ["C", "2i", 0.1316, 0.4132, 0.2366], ["C", "2i", 0.2031, 0.5171, 0.8624], ["C", "2i", 0.2028, 0.6859, 0.8504], ["C", "2i", 0.2322, 0.7626, 0.4756], ["C", "2i", 0.2472, 0.5907, 0.4712], ["C", "2i", 0.2588, 0.349, 0.1629], ["C", "2i", 0.2675, 0.9589, 0.8489], ["C", "2i", 0.2878, 0.3626, 0.5099], ["C", "2i", 0.3052, 0.5418, 0.5642], ["C", "2i", 0.3267, 0.243, 0.5688], ["C", "2i", 0.3417, 0.8408, 0.8734], ["C", "2i", 0.3594, 0.1438, 0.8589], ["O", "2i", 0.2548, 0.1876, 0.1426], ["O", "2i", 0.3572, 0.4542, 0.133], ["N", "2i", 0.0511, 0.7136, 0.814], ["N", "2i", 0.0893, 0.8811, 0.8128], ["N", "2i", 0.1992, 0.4418, 0.3647], ["N", "2i", 0.2238, 0.3009, 0.3874], ["H", "2i", 0.1088, 0.751, 0.4602], ["H", "2i", 0.133, 0.5281, 0.2346], ["H", "2i", 0.1372, 0.4164, 0.7854], ["H", "2i", 0.1484, 0.5042, 0.926], ["H", "2i", 0.2177, 0.1706, 0.5762], ["H", "2i", 0.2803, 0.7919, 0.4137], ["H", "2i", 0.2914, 0.165, 0.7963], ["H", "2i", 0.2978, 0.8563, 0.5557], ["H", "2i", 0.324, 0.5219, 0.8835], ["H", "2i", 0.3482, 0.6157, 0.6481], ["H", "2i", 0.3695, 0.2299, 0.9389], ["H", "2i", 0.3786, 0.1665, 0.5187], ["H", "2i", 0.4087, 0.315, 0.6493], ["H", "2i", 0.4628, 0.8624, 0.9003], ["H", "2i", 0.4764, 0.1558, 0.8478], ["F", "2i", 0.0158, 0.9297, 0.3303], ["F", "2i", 0.0442, 0.8159, 0.0817], ["F", "2i", 0.3567, 0.005, 0.2883]]}}, "values": {"formation_energy_eV_per_atom": -0.441, "energy_above_hull_meV_per_atom": 226, "cohesive_energy_eV_per_atom": 4.73, "band_gap_eV": 4.32, "gap_is_direct": true, "least_direct_gap_eV": 4.32, "density_g_per_cm3": 2.07, "volume_Å3_per_atom": 9.18, "magnetic_order": "none", "formation_energy_with_spin_orbit_eV_per_atom": -0.44, "band_gap_with_spin_orbit_eV": 4.32, "least_direct_gap_with_spin_orbit_eV": 4.32, "covalent_groups_of_non_metals_per_formula_unit": {"C12H15N4O2": 1}, "dimensions_of_bonding": 0, "is_polar": false, "nearest_neighbours_Å": {"C–H": 1.08, "C–O": 1.22, "C–N": 1.34, "Sn–F": 1.94}, "neighbours": {"Sn": "3 F (1 at 1.94 and 2 at 1.95 Å), 1 O at 2.09 Å and 2 N at 2.17 and 2.21 Å [SnF₃ON₂ octahedron, angles 81 to 96°]", "C1": "1 H at 1.09 Å, 2 N at 1.44 and 1.45 Å and 1 C at 1.55 Å", "C2, C4, C10 and C12": "3 H at 1.09 to 1.10 Å and 1 C at 1.48 Å", "C3, C5, C7 and C8": "1 N at 1.34 to 1.36 Å and 2 C at 1.38 to 1.48 Å", "C6": "2 O at 1.22 and 1.30 Å (125° apart) and 1 C at 1.55 Å", "C9 and C11": "1 H at 1.08 Å and 2 C at 1.38 to 1.40 Å (C–C–C 107°)", "O1": "1 C at 1.30 Å and 1 Sn at 2.09 Å (C–O–Sn 123°)", "O2": "1 C at 1.22 Å", "N1 and N3": "2 C at 1.35 to 1.45 Å and 1 N at 1.36 Å", "N2 and N4": "1 C at 1.34 Å, 1 N at 1.36 Å (C–N–N 107°) and 1 Sn at 2.17 to 2.21 Å", "H1, H2, H3, H4, H5, H6, H7, H8, H9, H10, H11, H12, H13, H14 and H15": "1 C at 1.08 to 1.10 Å", "F1, F2 and F3": "1 Sn at 1.94 to 1.95 Å"}, "lowest_mixture_of_other_formulas": [{"formula": "NH4F", "space_group": "P-43m", "share_of_atoms": 0.324, "formation_energy_eV_per_atom": -0.962, "structure_is_from": "our own calculations"}, {"formula": "C", "share_of_atoms": 0.324}, {"formula": "NH4F·NH3", "space_group": "Pca2_1", "share_of_atoms": 0.27, "formation_energy_eV_per_atom": -0.725, "structure_is_from": "the Materials Project"}, {"formula": "SnO2", "space_group": "P4_2/mnm", "share_of_atoms": 0.081, "formation_energy_eV_per_atom": -1.953, "structure_is_from": "the Materials Project"}], "energy_above_that_mixture_meV_per_atom": 226}, "measured": ["Measured at 100 K: a = 8.108 Å, b = 8.483 Å, c = 11.983 Å, α = 110.06°, β = 98.63° and γ = 106.31° (Pflock et al., Dalton Transactions, 2022; COD 7709536). The relaxed volume is 5.0% smaller. In the measured cell, the relaxed fractional coordinates put the farthest atom 0.61 Å from its measured place."], "notes_on_the_results": {"notes": ["DFT reaches this structure both by itself and after a learned potential has taken the relaxation's first steps. No distortion of lower symmetry was looked for, except any that an order of spins or orbitals brings, so the crystal may be unstable against one.", "The crystal's relaxation moved far from the starting structure.", "The strongest bonds, judged by their lengths, form separate SnC₁₂O₂N₄H₁₅F₃ groups, and the shortest contact between those is H–F at 2.28 Å. Between atoms other than H it is N–F at 2.96 Å.", "The formation energy is relative to grey Sn, graphite, O₂ molecules, N₂ molecules, H₂ molecules and F₂ molecules.", "The NH₄F in the mixture lies 11 meV per atom below a measured form, which is in space group P6_3mc (COD 2107259).", "No moments survive from a start with parallel spins.", "The band gap is direct, at the zone-boundary point k = (0.5, −0.5, 0.5). Here k is in the reciprocal axes of the conventional cell."]}, "run_times": {"relaxation_and_ground_state": ["The learned potential PET-MAD, first guess at the structure, which DFT may not use (74 atoms): 55 s on 4 vCPUs (AMD EPYC).", "r²SCAN+rVV10 single point, 3 runs (74 atoms): from 8 s (12 k-points) to 35 s (18 k-points, spin-polarised) on 16 vCPUs, summing to 58 s.", "r²SCAN+rVV10 relaxation, 3 runs (74 atoms): from 23 s (12 k-points, 12 steps) to 90 s (18 k-points, 14 steps) on 16 vCPUs, summing to 2.4 min.", "r²SCAN+rVV10 single point with band energies, 3 runs (74 atoms, 18 k-points): from 10 s (bands at 15 k-points) to 1.9 min (bands at 98 k-points) on 16 vCPUs, summing to 2.6 min.", "r²SCAN+rVV10+SOC single point with band energies (74 atoms, 12 k-points, bands at 12 k-points): 21 s on 16 vCPUs (AMD EPYC).", "Together these used 1.8 vCPU-hours."]}}